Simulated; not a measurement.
{"formula": "SnO", "space_group": "P2_12_12_1", "property": "effective masses", "method": {"name": "r²SCAN without spin–orbit coupling or phonons, as the bare bands' conductivity masses, averaged over each edge's carriers at 300 K", "program": "The DFT code and BoltzTraP2 26.3.1", "known_error": "In our tests against HSE06 with spin–orbit coupling, r²SCAN's mean masses were 8% off for the electrons of 12 semiconductors and 13% off for the holes of nine, which were mostly too light."}, "notes": ["A carrier's mass is the harmonic mean over directions.", "The distance to the next band is the least at one k-point, among the states within 0.1 eV of the edge."], "caution": "The crystal's structure or ground state is in some doubt; see the notes after the results.", "structure": {"cell": {"a": 4.979, "b": 5.519, "c": 11.438}, "sites": [["Sn", "4a", 0.148, 0.0026, 0.4841], ["Sn", "4a", 0.2106, 0.6855, 0.7511], ["O", "4a", 0.0111, 0.0465, 0.3088], ["O", "4a", 0.1931, 0.6537, 0.9376]], "relaxed_in": "r²SCAN", "starting_structure": "a calculated one from the Alexandria database"}, "values": {"electron_mass_mₑ": 0.39, "electron_masses_by_direction_mₑ": {"along b": 0.19, "along a": 0.75, "along c": 0.9}, "electron_density_of_states_mass_mₑ": 0.5, "effective_density_of_conduction_states_at_300_K_per_cm3": 8.9e+18, "conduction_bottom_at": "Γ", "distance_to_the_next_conduction_band_eV": 0.42, "hole_mass_mₑ": 0.52, "hole_masses_by_direction_mₑ": {"along b": 0.3, "along a": 0.55, "along c": 1.5}, "hole_density_of_states_mass_mₑ": 0.58, "effective_density_of_valence_states_at_300_K_per_cm3": 1.1e+19, "valence_top_at": "Γ", "distance_to_the_next_valence_band_eV": 0.17}, "ground_state": {"method": "r²SCAN", "program": "dft", "energy_above_hull_meV_per_atom": 111, "magnetic_order": "none"}, "notes_on_the_results": {"notes": ["The remaining notes are on the crystal's structure and ground state.", "Another structure of this formula, a measured one (COD 1100021) in space group P4/nmm, lies 71 meV per atom below the crystal.", "At its size, the gap in r²SCAN is typically 20 to 40% too narrow, by our tests, and can be under half the real one."]}, "run_times": {"this_property": ["r²SCAN single point with band energies, 6 runs (16 atoms, 80 k-points): from 13 s (bands at 40 k-points) to 32 s (bands at 320 k-points) on 16 vCPUs (AMD EPYC), summing to 2.3 min.", "BoltzTraP2, band interpolation and Boltzmann transport (16 atoms, 4 bands, 355 irreducible k-points): 10 s on 4 vCPUs (AMD EPYC).", "Together these used 37 vCPU-minutes."]}}